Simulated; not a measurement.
{"formula": "Ni3Pt4Zn", "space_group": "I4/mmm", "property": "magnetic ground state among collinear orders", "method": {"name": "r²SCAN", "program": "dft", "known_error": "On metals of V to Ni other than oxides and halides in our tests, it told rightly whether a magnet has a net moment or is an antiferromagnet in 82 of 96, made strong magnets' net moments 14% too large on average, and gave moments to 13 of 22 that have no magnetic order. Its competing phases and elements may have used one too. Put on one zero, their energies agreed within 0.13 meV per atom in nine of ten, but about one magnetic run in fifty ended in another state."}, "notes": ["The moments are spins alone, and a site's is that within a sphere whose radius is about 0.4 of its atom's shortest bond.", "A label such as Ni1 counts that element's sites, in the structure's order.", "The values with spin–orbit coupling rest on a further run, with no atom moved and the spins started along c. All the others leave it out.", "Moments that are too large can reverse the polarisation's sign, as they do in iron.", "In our tests r²SCAN made most magnetic metals' net moments too large, a few by over half. A weak moment can be several times too large, and even a large one may not be real."], "caution": "Some of these results are doubtful; see the notes after them.", "values": {"magnetic_order": "ferromagnetic", "kind_of_order_is_decided_in_this_method": true, "net_moment_μB_per_formula_unit": 3.79, "magnetisation_T": 0.41, "site_moments_μB": {"Ni1": 0.85, "Ni2": 1.01, "Pt": 0.29}, "spin_polarisation_at_fermi_level_percent": -52, "with_spin_orbit": {"sizes_of_spin_moments_μB": {"Ni": {"from": 0.81, "to": 0.98}, "Pt": 0.27}, "net_spin_moment_μB_per_formula_unit": 3.62}, "without_it_on_the_same_k_points": {"sizes_of_spin_moments_μB": {"Ni": {"from": 0.84, "to": 1.0}, "Pt": 0.28}, "net_spin_moment_μB_per_formula_unit": 3.71}, "list_of_orders": [{"order": "parallel spins", "energy_meV_per_magnetic_atom": 0}, {"order": "spins opposed in none of the Ni2–Ni2 pairs at 2.73 Å and half of the Ni1–Ni2 pairs at 3.57 Å", "energy_meV_per_magnetic_atom": 17.4}, {"order": "spins opposed in none of the Ni2–Ni2 pairs at 2.73 Å and all of the Ni1–Ni2 pairs at 3.57 Å", "energy_meV_per_magnetic_atom": 25}, {"order": "spins opposed in all of the Ni2–Ni2 pairs at 2.73 Å and half of the Ni1–Ni2 pairs at 3.57 Å", "energy_meV_per_magnetic_atom": 37}]}, "structure": {"cell": {"a": 3.871, "c": 14.291}, "sites": [["Ni", "2a", 0, 0, 0], ["Ni", "4e", 0, 0, 0.2496], ["Pt", "8g", 0, 0.5, 0.127], ["Zn", "2b", 0, 0, 0.5]], "relaxed_in": "r²SCAN", "starting_structure": "a calculated one from the Alexandria database"}, "ground_state": {"method": "r²SCAN", "program": "dft", "energy_above_hull_meV_per_atom": 8}, "notes_on_the_results": {"notes": ["By their coarse meshes of k-points, the list's energies can be several meV off.", "The polarisation is averaged over about 0.1 eV, and is negative since it favours the minority spin.", "This is the lowest state found from 11 collinear starts. The list's distances and energies, per Ni, are from rougher runs with fewer k-points, on the structure relaxed from parallel spins. With the full k-points, and relaxed only where that promised a gain, the best other state lies 17.5 meV per Ni higher. The list leaves out further states, from +42 up."]}}